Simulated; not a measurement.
{"series": "Responses to fields and strains: AlN with 6 Li on cation sites and 6 X on cation sites, in a cell of 48 formula units, stress-free", "what_changes": "the element X", "about": "These values are gathered from the members' own records, and the series may have further members that aren't given here. A pair of members is compared in the methods that have both. The methods disagree on it if two put it in opposite orders, each by more than any stated margin, and it's otherwise too close to tell if one is within that margin. Signs are counted likewise. A percentage is null where the mean size is within the margin. Agreement between methods doesn't show that they're right.", "quantities": [{"quantity": "the wurtzite phase's static permittivity along c", "methods_and_checks": ["DFT, for one domain at 0 K, from structures that the learned potential PET-MAD proposed. Each functional has its own relaxations. Against measurements, the static permittivity of stress-free cells in r²SCAN+rVV10 had errors of −35 to +15% (9 values) in AlN and its alloys."], "members": [{"member": "Ta", "note": "Its own record lists a doubt. In r²SCAN+rVV10 and r²SCAN the wurtzite phase's gap is under 0.6 eV, where a functional's error in the gap can weigh heavily on the responses.", "r²SCAN+rVV10": 18.68, "r²SCAN": 18.83, "HSE06": 18.43}, {"member": "V", "note": "No value in r²SCAN+rVV10. Its gap is under 0.3 eV, so no response was calculated."}, {"member": "P", "r²SCAN+rVV10": 11.04, "r²SCAN": 11.08, "PBEsol": 12.07, "LDA": 11.75, "HSE06": 11.11}], "agreement": {"margin": 0.05, "all methods": {"on_each_member's_sign": {"agree": 2, "disagree": 0}, "on_each_pair's_order": {"agree": 1, "disagree": 0}}, "r²SCAN against r²SCAN+rVV10": {"on_each_member's_sign": {"agree": 2, "disagree": 0}, "on_each_pair's_order": {"agree": 1, "disagree": 0}, "mean_difference": 0.095, "mean_absolute_difference_as_percent_of_the_mean_size": 0.6, "mean_absolute_difference_in_changes_between_members_as_percent_of_their_mean_size": 1.4}, "HSE06 against r²SCAN+rVV10": {"on_each_member's_sign": {"agree": 2, "disagree": 0}, "on_each_pair's_order": {"agree": 1, "disagree": 0}, "mean_difference": -0.09, "mean_absolute_difference_as_percent_of_the_mean_size": 1.1, "mean_absolute_difference_in_changes_between_members_as_percent_of_their_mean_size": 4.2}}}, {"quantity": "the wurtzite phase's e33, in C/m²", "methods_and_checks": ["DFT, for one domain at 0 K, from structures that the learned potential PET-MAD proposed. Each functional has its own relaxations. Against measurements, the constants e of stress-free cells in r²SCAN+rVV10 had errors of −13 to +24% (14 values) in AlN and its alloys."], "members": [{"member": "Ta", "note": "Its own record lists a doubt. In r²SCAN+rVV10 and r²SCAN the wurtzite phase's gap is under 0.6 eV, where a functional's error in the gap can weigh heavily on the responses.", "r²SCAN+rVV10": 1.97, "r²SCAN": 1.65, "HSE06": 1.9}, {"member": "V", "note": "No value in r²SCAN+rVV10. Its gap is under 0.3 eV, so no response was calculated."}, {"member": "P", "r²SCAN+rVV10": 1.55, "r²SCAN": 1.44, "PBEsol": 1.71, "LDA": 1.84, "HSE06": 1.51}], "agreement": {"margin": 0.015, "all methods": {"on_each_member's_sign": {"agree": 2, "disagree": 0}, "on_each_pair's_order": {"agree": 1, "disagree": 0}}, "r²SCAN against r²SCAN+rVV10": {"on_each_member's_sign": {"agree": 2, "disagree": 0}, "on_each_pair's_order": {"agree": 1, "disagree": 0}, "mean_difference": -0.215, "mean_absolute_difference_as_percent_of_the_mean_size": 12.2, "mean_absolute_difference_in_changes_between_members_as_percent_of_their_mean_size": 50.0}, "HSE06 against r²SCAN+rVV10": {"on_each_member's_sign": {"agree": 2, "disagree": 0}, "on_each_pair's_order": {"agree": 1, "disagree": 0}, "mean_difference": -0.055, "mean_absolute_difference_as_percent_of_the_mean_size": 3.1, "mean_absolute_difference_in_changes_between_members_as_percent_of_their_mean_size": 7.1}}}, {"quantity": "the wurtzite phase's d33 with its plane clamped, in pm/V", "methods_and_checks": ["DFT, for one domain at 0 K, from structures that the learned potential PET-MAD proposed. Each functional has its own relaxations. Against measurements, the constants d of stress-free cells in r²SCAN+rVV10 had errors of −22 to +28% (9 values) in AlN and its alloys."], "members": [{"member": "Ta", "note": "Its own record lists a doubt. In r²SCAN+rVV10 and r²SCAN the wurtzite phase's gap is under 0.6 eV, where a functional's error in the gap can weigh heavily on the responses.", "r²SCAN+rVV10": 9.71, "r²SCAN": 8.06, "HSE06": 9.74}, {"member": "V", "note": "No value in r²SCAN+rVV10. Its gap is under 0.3 eV, so no response was calculated."}, {"member": "P", "r²SCAN+rVV10": 5.76, "r²SCAN": 5.33, "PBEsol": 7.12, "LDA": 7.41, "HSE06": 5.73}], "agreement": {"margin": 0.05, "all methods": {"on_each_member's_sign": {"agree": 2, "disagree": 0}, "on_each_pair's_order": {"agree": 1, "disagree": 0}}, "r²SCAN against r²SCAN+rVV10": {"on_each_member's_sign": {"agree": 2, "disagree": 0}, "on_each_pair's_order": {"agree": 1, "disagree": 0}, "mean_difference": -1.04, "mean_absolute_difference_as_percent_of_the_mean_size": 13.4, "mean_absolute_difference_in_changes_between_members_as_percent_of_their_mean_size": 30.9}, "HSE06 against r²SCAN+rVV10": {"on_each_member's_sign": {"agree": 2, "disagree": 0}, "on_each_pair's_order": {"agree": 1, "disagree": 0}, "mean_difference": 0.0, "mean_absolute_difference_as_percent_of_the_mean_size": 0.4, "mean_absolute_difference_in_changes_between_members_as_percent_of_their_mean_size": 1.5}}}, {"quantity": "the wurtzite phase's thickness coupling kt², in %", "methods_and_checks": ["DFT, for one domain at 0 K, from structures that the learned potential PET-MAD proposed. Each functional has its own relaxations. Against measurements, the coupling of stress-free cells in r²SCAN+rVV10 had errors of −4 to +94% (7 values) in AlN and its alloys."], "members": [{"member": "Ta", "note": "Its own record lists a doubt. In r²SCAN+rVV10 and r²SCAN the wurtzite phase's gap is under 0.6 eV, where a functional's error in the gap can weigh heavily on the responses.", "r²SCAN+rVV10": 10.4, "r²SCAN": 7.4, "HSE06": 10.2}, {"member": "V", "note": "No value in r²SCAN+rVV10. Its gap is under 0.3 eV, so no response was calculated."}, {"member": "P", "r²SCAN+rVV10": 8.4, "r²SCAN": 7.3, "PBEsol": 10.2, "LDA": 11.6, "HSE06": 8.1}], "agreement": {"margin": 0.15, "all methods": {"on_each_member's_sign": {"agree": 2, "disagree": 0}, "on_each_pair's_order": {"agree": 0, "disagree": 0, "too_close_to_tell": 1}}, "r²SCAN against r²SCAN+rVV10": {"on_each_member's_sign": {"agree": 2, "disagree": 0}, "on_each_pair's_order": {"agree": 0, "disagree": 0, "too_close_to_tell": 1}, "mean_difference": -2.05, "mean_absolute_difference_as_percent_of_the_mean_size": 21.8, "mean_absolute_difference_in_changes_between_members_as_percent_of_their_mean_size": 95.0}, "HSE06 against r²SCAN+rVV10": {"on_each_member's_sign": {"agree": 2, "disagree": 0}, "on_each_pair's_order": {"agree": 1, "disagree": 0}, "mean_difference": -0.25, "mean_absolute_difference_as_percent_of_the_mean_size": 2.7, "mean_absolute_difference_in_changes_between_members_as_percent_of_their_mean_size": 5.0}}}, {"quantity": "the wurtzite phase's C33, in GPa", "methods_and_checks": ["DFT, for one domain at 0 K, from structures that the learned potential PET-MAD proposed. Each functional has its own relaxations. Against measurements, the stiffness of stress-free cells in r²SCAN+rVV10 had errors of −16 to +14% (19 values) in AlN and its alloys."], "members": [{"member": "Ta", "note": "Its own record lists a doubt. In r²SCAN+rVV10 and r²SCAN the wurtzite phase's gap is under 0.6 eV, where a functional's error in the gap can weigh heavily on the responses.", "r²SCAN+rVV10": 203.0, "r²SCAN": 204.0, "HSE06": 195.0}, {"member": "V", "note": "No value in r²SCAN+rVV10. Its gap is under 0.3 eV, so no response was calculated."}, {"member": "P", "r²SCAN+rVV10": 270.0, "r²SCAN": 270.0, "PBEsol": 240.0, "LDA": 248.0, "HSE06": 263.0}], "agreement": {"margin": 1.5, "all methods": {"on_each_member's_sign": {"agree": 2, "disagree": 0}, "on_each_pair's_order": {"agree": 1, "disagree": 0}}, "r²SCAN against r²SCAN+rVV10": {"on_each_member's_sign": {"agree": 2, "disagree": 0}, "on_each_pair's_order": {"agree": 1, "disagree": 0}, "mean_difference": 0.5, "mean_absolute_difference_as_percent_of_the_mean_size": 0.2, "mean_absolute_difference_in_changes_between_members_as_percent_of_their_mean_size": 1.5}, "HSE06 against r²SCAN+rVV10": {"on_each_member's_sign": {"agree": 2, "disagree": 0}, "on_each_pair's_order": {"agree": 1, "disagree": 0}, "mean_difference": -7.5, "mean_absolute_difference_as_percent_of_the_mean_size": 3.2, "mean_absolute_difference_in_changes_between_members_as_percent_of_their_mean_size": 1.5}}}]}